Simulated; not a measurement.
{"formula": "Ba2Ag3InGa4", "space_group": "P-4m2", "property": "plasma frequency and Fermi velocity", "method": {"name": "r²SCAN", "program": "The DFT code and BoltzTraP2 26.3.1", "known_error": "In our tests on 28 metals, its plasma frequencies missed the measured ones by 13% in the median and were mostly too high, most of all in the magnets Fe and FeSn, at 1.7 and 2.6 times the measured."}, "notes": ["BoltzTraP2 interpolated the bands from 544 irreducible k-points. The sums over the Fermi surface are at 300 K, without spin–orbit coupling. The plasma frequency is Drude's, unscreened. All electrons are taken to have one mean free path λ, which isn't calculated. Correlations that make electrons heavier are left out."], "values": {"plasma_frequency_eV": 4.31, "rms_fermi_velocity_1e5_m_per_s": 5.91, "resistivity_times_mean_free_path_1e-16_ohm_m2": 16.3, "lowest_plasma_frequency_eV": 3.1, "highest_plasma_frequency_eV": 4.8, "resistivity_times_mean_free_path_along_best_axis_1e-16_ohm_m2": 12.7, "resistivity_times_mean_free_path_along_worst_axis_1e-16_ohm_m2": 36.7}, "structure": {"cell": {"a": 4.613, "c": 11.266}, "sites": [["Ba", "2g", 0, 0.5, 0.2561], ["Ag", "1a", 0, 0, 0], ["Ag", "2g", 0, 0.5, 0.6229], ["In", "1b", 0.5, 0.5, 0], ["Ga", "1c", 0.5, 0.5, 0.5], ["Ga", "1d", 0, 0, 0.5], ["Ga", "2g", 0, 0.5, 0.8617]], "relaxed_in": "r²SCAN", "starting_structure": "a calculated one from the Alexandria database"}, "ground_state": {"method": "r²SCAN", "program": "dft", "energy_above_hull_meV_per_atom": 49, "magnetic_order": "none"}, "notes_on_the_results": {"notes": ["The plasma frequency is 4.80 eV in the ab plane and 3.10 along c, with a root mean square of 4.31. On their own k-mesh, these sums have 0.49 states per eV and atom at the Fermi level.", "The resistivity times λ is 12.7 × 10⁻¹⁶ Ω m² in the ab plane and 36.7 along c, with a harmonic mean of 16.3."]}, "run_times": {"this_property": ["r²SCAN single point with band energies (10 atoms, 196 k-points, bands at 40 k-points): 36 s on 4 vCPUs (Intel Xeon).", "r²SCAN single point with band energies, 6 runs (10 atoms, 196 k-points): from 18 s (bands at 92 k-points) to 50 s (bands at 320 k-points) on 16 vCPUs (AMD EPYC), summing to 3.4 min.", "BoltzTraP2, band interpolation and Boltzmann transport, 4 runs (10 atoms): from 5 s (6 bands, 40 irreducible k-points) to 9 s (7 bands, 544 irreducible k-points) on 4 vCPUs (AMD EPYC), summing to 25 s.", "Together these used 58 vCPU-minutes."]}}